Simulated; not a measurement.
{"formula": "PdAu6Al2", "space_group": "C2/m", "property": "relaxed structure and formation energy", "method": {"name": "r²SCAN", "program": "dft", "known_error": "On alloys and other crystals with few anions or none in our tests, it missed measured formation enthalpies by 0.05 eV per atom and volumes by 1.5% on average. Its competing phases and elements may have used any of our builds. Put on one zero, their energies agreed within 0.13 meV per atom in nine of ten, but about one magnetic run in fifty ended in another state."}, "notes": ["The values with spin–orbit coupling rest on a further run, with no atom moved. All the others leave it out.", "The hull is built from a list of measured and predicted phases of these elements, in the same method. Most of those were relaxed by a learned potential and then loosely by DFT, which in a few left the potential's cell as it was.", "In our tests the cohesive energies of 22 transition metals missed by 0.4 eV per atom on average, and a compound carries its elements' errors in proportion.", "The states at the Fermi level are averaged over about 0.1 eV.", "A label such as Au1 counts that element's sites, in the structure's order.", "The formation energy is relative to fcc Pd (ferromagnetic in r²SCAN, unlike the real metal; the moments lower that metal by about 10 meV per Pd atom), fcc Au and fcc Al."], "caution": "Some of these results are doubtful; see the notes after them.", "values": {"formation_energy_eV_per_atom": -0.299, "energy_above_hull_meV_per_atom": 26, "cohesive_energy_eV_per_atom": 3.83, "band_gap_eV": 0.0, "states_at_fermi_level_per_eV_per_atom": 0.3, "unenhanced_sommerfeld_coefficient_mJ_per_K2_per_mol_of_atoms": 0.7, "density_g_per_cm3": 14.73, "volume_Å3_per_atom": 16.81, "magnetic_order": "none", "formation_energy_with_spin_orbit_eV_per_atom": -0.307, "band_gap_with_spin_orbit_eV": 0.0, "states_at_fermi_level_with_spin_orbit_per_eV_per_atom": 0.31, "dimensions_of_bonding": 3, "is_polar": false, "nearest_neighbours_Å": {"Au–Al": 2.58, "Pd–Al": 2.66}, "neighbours": {"Pd": "4 Al at 2.66 Å and 8 Au (4 at 2.82, 2 at 2.86 and 2 at 2.87 Å) [cuboctahedron]", "Au1": "3 Al (1 at 2.58 and 2 at 2.66 Å), 7 Au at 2.87 to 3.30 Å and 1 Pd at 2.87 Å", "Au2": "2 Al at 2.72 Å, 8 Au at 2.78 to 3.13 Å and 1 Pd at 2.86 Å", "Au3": "2 Al at 2.72 and 2.75 Å, 8 Au at 2.80 to 3.30 Å and 2 Pd at 2.82 Å [cuboctahedron]", "Al": "7 Au at 2.58 to 2.75 Å and 2 Pd at 2.66 Å"}, "shortest_distances_of_other_pairs_Å": {"Al–Al": 3.42, "Pd–Pd": 3.87}, "lowest_mixture_of_other_formulas": [{"formula": "Au4Al", "space_group": "P2_13", "share_of_atoms": 0.556, "formation_energy_eV_per_atom": -0.212, "structure_is_from": "the Materials Project"}, {"formula": "PdAuAl", "space_group": "P-62m", "share_of_atoms": 0.333, "formation_energy_eV_per_atom": -0.622, "structure_is_by_analogy": true}, {"formula": "Au", "share_of_atoms": 0.111}], "energy_above_that_mixture_meV_per_atom": 26}, "structure": {"cell": {"a": 12.209, "b": 3.874, "c": 9.211, "beta": 136}, "sites": [["Pd", "2a", 0, 0, 0], ["Au", "4i", 0.0516, 0, 0.3571], ["Au", "4i", 0.3367, 0, 0.3311], ["Au", "4i", 0.3373, 0, 0.0085], ["Al", "4i", 0.3432, 0, 0.7158]], "relaxed_in": "r²SCAN", "before_relaxation": {"source": "a calculated one from the Alexandria database", "space_group": "C2/m", "cell": {"a": 10.573, "b": 4.373, "c": 8.488, "beta": 128.46}, "sites": [["Pd", "2a", 0, 0, 0], ["Au", "4i", 0.0303, 0, 0.3554], ["Au", "4i", 0.324, 0, 0.3619], ["Au", "4i", 0.3401, 0, 0.0254], ["Al", "4i", 0.3499, 0, 0.7204]]}}, "notes_on_the_results": {"notes": ["DFT reaches this structure both by itself and after a learned potential has taken the relaxation's first steps. No distortion of lower symmetry was looked for, except any that an order of spins or orbitals brings, so the crystal may be unstable against one.", "The crystal's relaxation moved far from the starting structure.", "Another structure of this formula, one from Alexandria in space group Fmmm, lies 11 meV per atom above the crystal.", "No lower state came from starting with parallel spins."]}, "run_times": {"relaxation_and_ground_state": ["The learned potential PET-MAD, first guess at the structure, which DFT may not use (9 atoms): 16 s on 4 vCPUs (AMD EPYC).", "r²SCAN single point, 3 runs (9 atoms): from 11 s (225 k-points, light settings) to 16 s (72 k-points, spin-polarised) on 4 vCPUs (AMD EPYC), summing to 43 s.", "r²SCAN single point, 3 runs (9 atoms): from 8 s (225 k-points, spin-polarised, light settings) to 18 s (648 k-points) on 16 vCPUs (AMD EPYC), summing to 37 s.", "r²SCAN relaxation, 5 runs (9 atoms): from 15 s (288 k-points, 8 steps) to 40 s (300 k-points, 15 steps) on 16 vCPUs (AMD EPYC), summing to 2.1 min.", "r²SCAN relaxation (9 atoms, 96 k-points, 7 steps): 15 s on 4 vCPUs (AMD EPYC).", "r²SCAN single point with band energies (9 atoms, 300 k-points, bands at 377 k-points): 12 s on 16 vCPUs (AMD EPYC).", "r²SCAN single point with density of states (9 atoms, 144 k-points, 1,152-point k-mesh for the density of states): 13 s on 16 vCPUs (AMD EPYC).", "r²SCAN+SOC single point with density of states (9 atoms, 144 k-points, 1,152-point k-mesh for the density of states): 39 s on 16 vCPUs (AMD EPYC).", "Together these used 65 vCPU-minutes."]}}